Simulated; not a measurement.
{"formula": "CaAl4O7", "space_group": "C2/c", "property": "point defect", "of": {"defect": "interstitial Al"}, "method": {"name": "HSE06 supercell at one k-point, with the atoms held where r²SCAN left them after a search in PBEsol, and corrected for its size", "program": "VASP 6.6.1, with our DFT code for the band gap and the permittivities, and pydefect 0.10.1 for the correction", "known_error": "This sort of defect wasn't checked systematically, but donors' levels deeper than 0.1 eV were 0.3 eV from measured ones on average, and anion vacancies' 0.5 eV."}, "notes": ["Charges from +3 to +1 were calculated, in a supercell of 96 atoms whose images lie 10.4 Å apart. There, at one mean-value k-point, away from Γ, VASP relaxed eight defect structures with PBEsol, and then, with r²SCAN, the best at each charge that the defect held. A relaxation stops, often at its first step in the second functional, once it is predicted to gain under 4 meV more in the first or 8 meV in the second, and that gain is counted. One that runs out of steps may have up to 50 meV left. The size correction (after Kumagai and Oba) uses a static permittivity of 6.2 to 13.5 by axis.", "Only its likeliest places were calculated, so a lower one may have been missed. Only the nearest neighbours are listed, so longer bonds may be left out.", "The remaining notes are on the crystal's structure and ground state.", "The gap in r²SCAN is typically 20 to 30% too narrow, by our tests."], "caution": "Some of these results are doubtful; see the notes after them.", "structure": {"cell": {"a": 12.855, "b": 8.876, "c": 5.449, "beta": 106.51}, "sites": [["Ca", "4e", 0, 0.1937, 0.25], ["Al", "8f", 0.1204, 0.4405, 0.7442], ["Al", "8f", 0.1632, 0.0861, 0.8038], ["O", "4e", 0, 0.4681, 0.25], ["O", "8f", 0.1152, 0.0532, 0.0689], ["O", "8f", 0.1185, 0.2549, 0.6489], ["O", "8f", 0.1929, 0.4436, 0.0808]], "relaxed_in": "r²SCAN", "starting_structure": "a measured one from the Crystallography Open Database"}, "values": {"host_band_gap_eV": 5.83, "stable_charges": null, "transition_levels": [{"charges": "+3/+1", "above_valence_band_eV": 4.13, "below_conduction_band_eV": 1.7}, {"charges": "+1/0", "above_valence_band_eV": null, "below_conduction_band_eV": null}]}, "ground_state": {"method": "r²SCAN", "program": "our DFT code", "energy_above_hull_meV_per_atom": 3, "magnetic_order": "none"}, "notes_on_the_results": {"notes": ["VASP then ran HSE06 on three of the defect's structures and on the perfect cell, with the atoms held. Those are the states that were stable in r²SCAN or might become so, and the hybrid hasn't tested any other charge. The valence-band top is the perfect cell's highest level, moved by r²SCAN's step from its k-point to the true top, and the gap of 5.8 eV is HSE06's by our DFT code.", "The study in r²SCAN has these doubts. No charge more negative than +1 was calculated. The defect may rearrange again to take more carriers, so which of those are stable isn't known. The hybrid ran only on its structures, so a level beside a charge of 0 isn't settled here either.", "As the Fermi level rises through the gap, the defect's charge seems to go from +3 to +1, then 0. (+3/+1) lies 4.13 eV above the valence-band top and 1.70 eV below the conduction-band bottom. It takes more than one electron at once (negative U), and there the charge +2 lies 0.34 eV higher. (+1/0) is shallow: no supercell had that charge, and a hydrogen-like model with a calculated band mass of 0.44 free-electron masses binds it by roughly 0.091 eV. No negative state was found to be stable in the gap.", "Counting from the valence-band top, the study from r²SCAN's energies, in the same gap, has (+3/+1) at 4.19 eV; (+1/0) shallow, about 0.091 eV from the conduction-band bottom by a hydrogen-like model. Not all of that study's levels are settled.", "At a charge of +3, it has 4 O at 1.81 Å. At a charge of +1, it has 2 O at 1.87 to 1.99 Å, and one O atom has moved 0.8 Å away from it.", "No run was made at a charge of 0, so a deeper state there isn't ruled out. No run was made at a negative charge, since the search stops where PBEsol shows no level of the defect's own for more electrons, so such a state isn't ruled out. No search was made for a distortion that traps its electron on the host's atoms, and one so light is taken to stay free.", "HSE06 often makes so wide a gap too narrow, by a few tenths of an eV or, in the widest, by over 2 eV, so levels may lie further from one edge or both than is given, and one just inside the true gap may be missed."]}, "run_times": {"this_property": ["Our DFT code, r²SCAN single point (24 atoms, 36 k-points): 13 s on 4 vCPUs (AMD EPYC).", "Our DFT code, HSE06 single point (24 atoms, 30 k-points): 58 s on 16 vCPUs (AMD EPYC).", "Our DFT code, r²SCAN single point with band energies (24 atoms, 60 k-points, bands at 4 k-points): 16 s on 4 vCPUs (AMD EPYC).", "Our DFT code, r²SCAN DFPT Γ-point phonons, permittivity and Born charges with their ground state (24 atoms, 36 k-points, further k-points of its own for the field's response): 36 s on 16 vCPUs (AMD EPYC).", "pydefect, finite-size charge corrections, 14 runs: 2 to 3 s each on 4 vCPUs (AMD EPYC), summing to 36 s.", "Its runs, timed or not, include those on the perfect crystal, and the semilocal search for the defect's structures."]}}